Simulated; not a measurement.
{"formula": "Ba3Sr2Ag", "space_group": "Immm", "property": "plasma frequency and Fermi velocity", "method": {"name": "r²SCAN", "program": "The DFT code and BoltzTraP2 26.3.1", "known_error": "In our tests on 28 metals, its plasma frequencies missed the measured ones by 13% in the median and were mostly too high, most of all in the magnets Fe and FeSn, at 1.7 and 2.6 times the measured."}, "notes": ["BoltzTraP2 interpolated the bands from 1678 irreducible k-points. The sums over the Fermi surface are at 300 K, without spin–orbit coupling, averaged over magnetic domains. The plasma frequency is Drude's, unscreened. All electrons are taken to have one mean free path λ, which isn't calculated. Correlations that make electrons heavier are left out.", "These are the figures of the magnetic order that is given, and can change much with that order."], "caution": "The crystal's structure or ground state is in some doubt; see the notes after the results.", "structure": {"cell": {"a": 4.539, "b": 6.58, "c": 22.783}, "sites": [["Ba", "2a", 0, 0, 0], ["Ba", "4i", 0, 0, 0.3926], ["Sr", "4i", 0, 0, 0.2027], ["Ag", "2d", 0.5, 0, 0.5]], "relaxed_in": "r²SCAN", "starting_structure": "a calculated one from the Alexandria database"}, "values": {"plasma_frequency_eV": 1.62, "rms_fermi_velocity_1e5_m_per_s": 2.2, "resistivity_times_mean_free_path_1e-16_ohm_m2": 49.0, "lowest_plasma_frequency_eV": 1.6, "highest_plasma_frequency_eV": 1.65, "resistivity_times_mean_free_path_along_best_axis_1e-16_ohm_m2": 44.8, "resistivity_times_mean_free_path_along_worst_axis_1e-16_ohm_m2": 53.6}, "ground_state": {"method": "r²SCAN", "program": "dft", "energy_above_hull_meV_per_atom": null, "magnetic_order": "antiferromagnetic"}, "notes_on_the_results": {"notes": ["The plasma frequency is 1.65 eV along c, 1.60 along a and 1.60 along b, with a root mean square of 1.62. On their own k-mesh, these sums have 1.17 states per eV and atom at the Fermi level.", "The resistivity times λ is 44.8 × 10⁻¹⁶ Ω m² along a, 49.4 along b and 53.6 along c, with a harmonic mean of 49.0.", "The remaining notes are on the crystal's structure and ground state.", "Each spin is spread over several atoms or lies between them. The spin density's absolute value adds up to 2.51 μB per formula unit, and the moments within atomic spheres, without their signs, to 0.06. The state that counts as parallel spins has a net moment of 0.39 μB per formula unit, though part of that state's own spin density is opposed, so that its absolute value adds up to 1.48. DFT often gives a metal weak moments that the real one lacks, so this one's may not be real.", "In its magnetic order, a distortion strains the crystal by up to 0.2%, which is averaged out in the structure that is given.", "Another opposed order of its spins, which wasn't relaxed, may lie as low, and would have somewhat different moments and bands."]}, "run_times": {"this_property": ["r²SCAN single point with band energies (12 atoms, 240 k-points, bands at 36 k-points, spin-polarised): 14 min on 4 vCPUs (Intel Xeon).", "r²SCAN single point with band energies, 9 runs (12 atoms, 240 k-points, spin-polarised): from 99 s (bands at 104 k-points) to 7.2 min (bands at 839 k-points) on 16 vCPUs (Intel Xeon), summing to 36 min.", "BoltzTraP2, band interpolation and Boltzmann transport, 5 runs (12 atoms, 18 bands): from 5 s (104 irreducible k-points) to 23 s (1,678 irreducible k-points) on 4 vCPUs, summing to 53 s.", "Together these used 10 vCPU-hours."]}}